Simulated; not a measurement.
{"formula": "V15Cr", "space_group": "Cmmm", "property": "orbital make-up of the electronic states", "method": {"name": "r²SCAN, with Löwdin's projections of the states", "program": "our DFT code", "known_error": "In our tests on 61 crystals, our DFT code and VASP agreed within 0.05 eV on a centre and 1 point on a share nine times in ten, but another choice of orbitals often changes a share by 10 to 60% of itself, and typically moves a centre by 0.1 eV, or by 0.3 for an early metal's d and 0.7 for a metal's p."}, "notes": ["Our DFT code projects the states on free atoms' orbitals, made orthogonal by Löwdin's method, and our own script averages over energy, so counts and shares are approximate.", "A shell's centre is the mean energy of the middle 80% of its filled states, over all its element's atoms, and its marks are the means around their 10% and 90% points. Its count includes its share of the bonds, so a formally empty shell has one too.", "Energies are from the Fermi level, and states are counted down to −17 eV. A shell may have gaps between its marks, so its centre is a mean and needn't be a level. Weight in a distant band can pull a mark far out, and the centre too.", "Densities of states are of both spins, and are converged to about 5%, except beside narrow peaks and in dips. Those at the Fermi level are averaged over about 0.1 eV, so beside a steep edge they take in its tail.", "The rest of the states lies in shells that aren't named, such as most elements' outer s, or in no orbital, as between the atoms. Most metals' empty p shells aren't projected on, so their neighbours' counts and shares take in part of that weight.", "The remaining notes are on the crystal's structure and ground state.", "r²SCAN puts the magnetic metals Cr, Fe and Co too low in energy beside many of their compounds, so one that has been made can seem unstable, most of all where that element is among its competing phases.", "r²SCAN can give a metal moments that are too large, or that the real one lacks, and can choose the wrong order."], "values": {"filled_shells": {"V 3d": {"electrons_per_atom": 4.0, "centre_eV": -1.44, "lower_mark_eV": -3.0, "upper_mark_eV": -0.3}, "Cr 3d": {"electrons_per_atom": 5.3, "centre_eV": -1.52, "lower_mark_eV": -3.0, "upper_mark_eV": -0.5}}, "states_at_the_fermi_level_per_eV_per_atom": 1.47, "mean_states_per_eV_per_atom_in_ranges_from_the_fermi_level": {"−1.5 to 0 eV": 1.77, "−0.3 to 0 eV": 1.53, "0 to 0.3 eV": 1.28, "0 to 1.5 eV": 0.76}, "shares_at_the_fermi_level_percent": {"V 3d": 84, "Cr 3d": 3, "the rest": 13}, "states_at_the_fermi_level_per_eV_per_atom_of_its_element": {"V 3d": 1.32, "Cr 3d": 0.75}}, "structure": {"cell": {"a": 5.965, "b": 8.457, "c": 8.401}, "sites": [["V", "2a", 0, 0, 0], ["V", "2b", 0.5, 0, 0], ["V", "2c", 0.5, 0, 0.5], ["V", "4e", 0.25, 0.25, 0], ["V", "4f", 0.25, 0.25, 0.5], ["V", "8n", 0, 0.2519, 0.2494], ["V", "8o", 0.2449, 0, 0.2595], ["Cr", "2d", 0, 0, 0.5]], "relaxed_in": "r²SCAN", "starting_structure": "a guess, made by putting other elements into another crystal's structure, and relaxing or resizing it with learned potentials"}, "ground_state": {"method": "r²SCAN", "program": "our DFT code", "energy_above_hull_meV_per_atom": 5, "magnetic_order": "antiferromagnetic"}, "notes_on_the_results": {"notes": ["Within 1.5 eV of the Fermi level the density of states, per eV and atom and averaged over about 0.1 eV, is highest (2.14) at −1.35 eV. It stays above half of that from −1.58 to +0.38 eV, which reaches beyond those 1.5 eV. Within 1.5 eV of the Fermi level it is lowest (0.39) at +0.90 eV."]}, "run_times": {"this_property": ["Our DFT code, r²SCAN single point with density of states (32 atoms, 150 k-points, 704-point k-mesh for the density of states, spin-polarised): 19 min on 16 vCPUs (AMD EPYC)."]}}